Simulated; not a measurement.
{"formula": "Ag6ZnAl", "space_group": "P-6m2", "property": "Bader charges", "method": {"name": "r²SCAN, with Bader's analysis of the density", "program": "our DFT code", "known_error": "In our tests on over 100 crystals, our DFT code's and VASP's mean charges of an element differed by 0.01 e in the median, and by about 0.3 e at most, in perchlorates, where our DFT code's match a calculation with all the electrons."}, "notes": ["A Bader charge is not an oxidation state: in a salt it's usually smaller, and in an alloy it also counts how the atoms share the space.", "Our own script averages the atoms' charges, and gives any maximum of the density on a bond between two like atoms of a non-metal or metalloid to those atoms.", "Electrons between the atoms, as in an electride, count as an atom's unless the density has a maximum there."], "values": {"mean_charges_e": {"Ag": -0.23, "Zn": 0.35, "Al": 1.03}, "mean_basin_volumes_Å3": {"Ag": 17.8, "Zn": 13.6, "Al": 11.7}}, "structure": {"cell": {"a": 5.718, "c": 4.67}, "sites": [["Ag", "3j", 0.4979, 0.5021, 0], ["Ag", "3k", 0.835, 0.165, 0.5], ["Zn", "1a", 0, 0, 0], ["Al", "1d", "1/3", "2/3", 0.5]], "relaxed_in": "r²SCAN", "starting_structure": "a calculated one from the Open Quantum Materials Database"}, "ground_state": {"method": "r²SCAN", "program": "our DFT code", "energy_above_hull_meV_per_atom": 31, "magnetic_order": "none"}, "run_times": {"this_property": ["Our DFT code, r²SCAN single point with Bader charges (8 atoms, 891 k-points): 35 s on 4 vCPUs (AMD EPYC)."]}}